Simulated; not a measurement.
{"formula": "Rb2MnCl4", "space_group": "I4/mmm", "property": "orbital make-up of the electronic states", "method": {"name": "r²SCAN+U+rVV10 (U = 1.7 eV on Mn), with Löwdin's projections of the states", "program": "our DFT code", "known_error": "In our tests on eleven compounds of Cr to Ni, VASP's U, which acts on other orbitals than our DFT code's, gave the d states 1 to 9 points more of the valence edge, in one made the lowest empty state another band's, and moved the d states' centre up by up to 0.4 eV and the anion's p down by up to 0.6 in the five where those were compared, while another choice of orbitals often changes a share by 10 to 60% of itself."}, "notes": ["Our DFT code projects the states on free atoms' orbitals, made orthogonal by Löwdin's method, and our own script averages over energy, so counts and shares are approximate.", "A shell's centre is the mean energy of the middle 80% of its filled states, over all its element's atoms, and its marks are the means around their 10% and 90% points. Its count includes its share of the bonds, so a formally empty shell has one too.", "Energies are from the valence-band top, and states are counted down to −12 eV, or −17 for Rb 4p and Cl 3p. A shell may have gaps between its marks, so its centre is a mean and needn't be a level. Weight in a distant band can pull a mark far out, and the centre too.", "The U lowers the filled states of the shell that it acts on and raises the empty ones, so these figures depend on its size.", "The shares of the highest filled and the lowest empty state are means over any states that are degenerate with them. Those within 0.3 eV can differ, since a flatter band nearby can outweigh that state.", "The rest of the states lies in shells that aren't named, such as most elements' outer s, or in no orbital, as between the atoms. At the lowest empty state it is so large that the named shells are a poor description. Most metals' empty p shells aren't projected on, so their neighbours' counts and shares take in part of that weight.", "These states are calculated without spin–orbit coupling, which would split Rb 4p.", "The remaining notes are on the crystal's structure and ground state.", "In our tests on five chlorides and bromides, the gap in r²SCAN with a U was up to 1.5 eV too narrow.", "r²SCAN+U+rVV10 can choose the wrong magnetic order, or give one to a crystal that really has none."], "caution": "The crystal's structure or ground state is in some doubt; see the notes after the results.", "values": {"filled_shells": {"Rb 4p": {"electrons_per_atom": 6.0, "centre_eV": -9.26, "lower_mark_eV": -9.3, "upper_mark_eV": -9.2}, "Mn 3d": {"electrons_per_atom": 5.2, "centre_eV": -2.57, "lower_mark_eV": -3.9, "upper_mark_eV": -0.5}, "Cl 3p": {"electrons_per_atom": 5.7, "centre_eV": -1.89, "lower_mark_eV": -3.7, "upper_mark_eV": -0.9}}, "shares_within_0.3_eV_of_the_valence_band_top_percent": {"Cl 3p": 60, "Mn 3d": 37, "the rest": 4}, "shares_within_0.3_eV_of_the_conduction_band_bottom_percent": {"Mn 3d": 87, "Cl 3p": 3, "the rest": 10}, "shares_of_the_highest_filled_state_percent": {"Cl 3p": 64, "Mn 3d": 34, "the rest": 2}, "shares_of_the_lowest_empty_state_percent": {"Mn 3d": 23, "Cl 3p": 2, "the rest": 75}}, "structure": {"cell": {"a": 5.015, "c": 16.096}, "sites": [["Rb", "4e", 0, 0, 0.3582], ["Mn", "2a", 0, 0, 0], ["Cl", "4c", 0, 0.5, 0], ["Cl", "4e", 0, 0, 0.1576]], "relaxed_in": "r²SCAN+U+rVV10 (U = 1.7 eV on Mn)", "starting_structure": "a measured one from the Crystallography Open Database"}, "ground_state": {"method": "r²SCAN+U+rVV10", "program": "our DFT code", "energy_above_hull_meV_per_atom": 0, "magnetic_order": "antiferromagnetic"}, "notes_on_the_results": {"notes": ["The highest energy at which Rb 4p holds most of the states is −9.20 eV, and the next band begins 4.20 eV above that.", "The remaining notes are on the crystal's structure and ground state.", "Only estimates put some other structures of this formula higher, so one may still be lower. They rest on stored DFT results in our DFT code's r²SCAN+U, shifted by a fit to the scale of our DFT code's r²SCAN+U+rVV10. Only the shift depends on structures that a learned potential relaxed."]}, "run_times": {"this_property": ["Our DFT code, r²SCAN+U+rVV10 single point with density of states (14 atoms, 4×4×4 k-mesh, 648-point k-mesh for the density of states, spin-polarised): 59 s on 16 vCPUs (Intel Xeon)."]}}